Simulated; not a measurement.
{"formula": "CdZnSe2", "space_group": "Pmn2_1", "property": "Raman spectrum", "method": {"name": "harmonic modes at Γ, from force constants by displacements in r²SCAN+rVV10, and Born charges and Raman tensors by perturbation theory in r²SCAN, with Placzek's formula for a powder's areas at 532 nm and 300 K, off resonance", "program": "The DFT code, with our own scripts for the modes, their symmetries and their areas", "known_error": "In our tests on 40 insulators, half of 110 measured Raman lines were met within 1.4%, and nine in ten within 7%; the line of largest area was the one that is measured strongest in 8 of 10 crystals (whose spectra we took from memory), and no efficiency was set against a measured one."}, "notes": ["Strongest means of largest area. Widths aren't calculated, and a narrow line may stand taller.", "Only a few kinds of bond are examined in naming a mode's motion, so it may also stretch others.", "The remaining notes are on the crystal's structure and ground state.", "The gap in r²SCAN+rVV10 is typically 20 to 30% too narrow, by our tests."], "caution": "Some of these results are doubtful; see the notes after them.", "values": {"lines_allowed_by_symmetry": 21, "strongest_line_cm-1": 136, "strongest_line_percent_of_area": 46, "strongest_line_efficiency_1e-9_per_cm_per_sr": 170, "total_efficiency_1e-9_per_cm_per_sr": 370, "lines": [{"frequency_cm-1": 33, "symmetry": "A2", "area_percent_of_strongest": null, "kinetic_energy_and_motion": "Cd 64%, Se 34%"}, {"frequency_cm-1": 40, "symmetry": "B1", "area_percent_of_strongest": null, "kinetic_energy_and_motion": "Se 42%, Cd 30%, Zn 28%"}, {"frequency_cm-1": 40, "symmetry": "A1", "area_percent_of_strongest": null, "kinetic_energy_and_motion": "Cd 43%, Se 40%, Zn 17%"}, {"frequency_cm-1": 60, "symmetry": "A2", "area_percent_of_strongest": 35, "kinetic_energy_and_motion": "Zn 57%, Se 39%"}, {"frequency_cm-1": 64, "symmetry": "A1", "area_percent_of_strongest": 21, "kinetic_energy_and_motion": "Se 36%, Zn 32%, Cd 31%"}, {"frequency_cm-1": 67, "symmetry": "B2", "area_percent_of_strongest": "<1", "kinetic_energy_and_motion": "Cd 56%, Se 25%, Zn 19%"}, {"frequency_cm-1": 136, "symmetry": "A1", "area_percent_of_strongest": 100, "kinetic_energy_and_motion": "Se 40%, Zn 35%, Cd 26%"}, {"frequency_cm-1": 143, "symmetry": "B2", "area_percent_of_strongest": "<1", "kinetic_energy_and_motion": "Cd 56%, Zn 26%, Se 17%"}, {"frequency_cm-1": 163, "symmetry": "B2", "area_percent_of_strongest": "<1", "kinetic_energy_and_motion": "Zn 48%, Se 31%, Cd 22%"}, {"frequency_cm-1": 178, "symmetry": "B1", "area_percent_of_strongest": 4, "kinetic_energy_and_motion": "Se 62%, Cd 36%"}, {"frequency_cm-1": 178, "symmetry": "A1", "area_percent_of_strongest": 3, "kinetic_energy_and_motion": "Se 62%, Cd 29%"}, {"frequency_cm-1": 181, "symmetry": "A1", "area_percent_of_strongest": 10, "kinetic_energy_and_motion": "Se 64%, Cd 36%"}, {"frequency_cm-1": 182, "symmetry": "A2", "area_percent_of_strongest": 3, "kinetic_energy_and_motion": "Se 62%, Cd 27%"}, {"frequency_cm-1": 182, "symmetry": "B2", "area_percent_of_strongest": 1, "kinetic_energy_and_motion": "Se 83%"}, {"frequency_cm-1": 190, "symmetry": "B2", "area_percent_of_strongest": 2, "kinetic_energy_and_motion": "Se 55%, Zn 28%, Cd 17%"}, {"frequency_cm-1": 193, "symmetry": "A2", "area_percent_of_strongest": 9, "kinetic_energy_and_motion": "Se 64%, Zn 30%; stretches Zn–Se"}, {"frequency_cm-1": 194, "symmetry": "B1", "area_percent_of_strongest": 2, "kinetic_energy_and_motion": "Zn 51%, Se 49%; stretches Zn–Se"}, {"frequency_cm-1": 201, "symmetry": "A1", "area_percent_of_strongest": 3, "kinetic_energy_and_motion": "Se 53%, Zn 46%; stretches Zn–Se"}, {"frequency_cm-1": 202, "symmetry": "B2", "area_percent_of_strongest": 1, "kinetic_energy_and_motion": "Se 75%, Zn 17%; stretches Zn–Se"}, {"frequency_cm-1": 216, "symmetry": "B2", "area_percent_of_strongest": 7, "kinetic_energy_and_motion": "Se 66%, Zn 31%; stretches Zn–Se"}, {"frequency_cm-1": 217, "symmetry": "A1", "area_percent_of_strongest": 18, "kinetic_energy_and_motion": "Se 58%, Zn 42%; stretches Zn–Se"}], "optical_modes_by_where_symmetry_allows_them": {"Raman": "4A2", "Raman and infrared": "7A1 + 3B1 + 7B2"}, "mean_electronic_permittivity": 6.39}, "structure": {"cell": {"a": 4.119, "b": 7.26, "c": 6.751}, "sites": [["Cd", "2a", 0, 0.0935, 0], ["Zn", "2a", 0, 0.4228, 0.4973], ["Se", "2a", 0, 0.1042, 0.6106], ["Se", "2a", 0, 0.4351, 0.1325]], "relaxed_in": "r²SCAN+rVV10", "starting_structure": "a calculated one from the Alexandria database"}, "ground_state": {"method": "r²SCAN+rVV10", "program": "dft", "energy_above_hull_meV_per_atom": 17, "magnetic_order": "none"}, "notes_on_the_results": {"notes": ["Its lines under 50 cm⁻¹ aren't counted among the strongest, in the shares or in the efficiencies. They lie close to the laser's own line, and their areas go nearly as the inverse square of an unsure frequency. As calculated, and in percent of the strongest line above 50 cm⁻¹, those areas are 66 at 33, under 1 at 40 and 2 at 40 cm⁻¹.", "In the vibration at 136 cm⁻¹, with the largest move of an atom taken as 0.1 Å, the first-order changes of length include −0.02 to +0.04 Å for Zn–Se (2.44 to 2.48 Å long, and changing most at 2.48) and −0.08 to +0.02 Å for Cd–Se (2.62 to 2.64 Å long).", "For the three strongest lines above 50 cm⁻¹, the sites with at least 15% of the kinetic energy are: Zn (35%), Se1 (29%) and Cd (26%) in the A1 line at 136 cm⁻¹; Zn (57%) and Se2 (39%) in the A2 line at 60 cm⁻¹; Zn (32%), Cd (31%) and Se2 (28%) in the A1 line at 64 cm⁻¹. An element's sites are numbered in the structure's order.", "With a least direct gap of only 1.32 eV in r²SCAN+rVV10, the Raman strengths are rough, and in our test a gap of 1.2 eV gave ZnO the wrong strongest line. They grow fast as a gap narrows, so any error in the gap shows in them, and a laser of 2.33 eV that is near the real gap, or above it, gives other strengths, by resonance.", "Polar modes are given at their transverse frequencies, with only the Raman area that is scattered within about 15 cm⁻¹ of those. Their longitudinal and oblique waves scatter at other frequencies, up to 237 cm⁻¹, and are left out of the lines, the total and the shares.", "A separate calculation of its harmonic spectrum, by frozen waves, found no imaginary mode at its own wavevectors.", "The remaining notes are on the crystal's structure and ground state.", "Another structure of this formula, one built by analogy in space group I-42d, lies 13 meV per atom below the crystal."]}, "run_times": {"this_property": ["r²SCAN+rVV10 finite-difference Γ-point phonons with their ground state (8 atoms, 128 k-points): 82 s on 16 vCPUs (AMD EPYC).", "r²SCAN DFPT permittivity and Born charges with their ground state (8 atoms, 128 k-points, further k-points of its own for the field's response): 1.7 min on 16 vCPUs (AMD EPYC).", "r²SCAN DFPT Raman tensors and χ⁽²⁾ with their ground state (8 atoms, 96 k-points, 539-point k-mesh for the density and further k-points of its own for the field's response): 6.3 min on 16 vCPUs (AMD EPYC).", "Together these used 2.5 vCPU-hours."]}}